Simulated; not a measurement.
{"formula": "Zr2Ga", "space_group": "I4/mcm", "property": "relaxed structure and ground state", "method": {"name": "r²SCAN", "program": "ABINIT 10.8.3", "in_general": "The crystal is relaxed with density functional theory in ABINIT, a plane-wave PAW code, using r²SCAN, a meta-GGA functional, with spin. DFT starts from a learned potential's guess (PET-MAD or PET-OMat) where that lies near the starting structure, and from the starting structure too where the guess goes far. A few collinear magnetic orders are tried wherever a moment survives, and the relaxation keeps the starting symmetry unless such an order lowers it. All this is at 0 K, for perfectly ordered crystals, without zero-point energy, spin–orbit coupling, a Hubbard U or long-range dispersion forces. ABINIT's PAW files are the JTH set, which was made with PBE."}, "structure": {"cell": {"a": 6.704, "c": 5.427}, "sites": [["Zr", "8h", 0.1534, 0.6534, 0], ["Ga", "4a", 0, 0, 0.25]], "relaxed_in": "r²SCAN", "starting_structure": "a measured one from the Crystallography Open Database", "before_relaxation": {"space_group": "I4/mcm", "cell": {"a": 6.708, "c": 5.437}, "sites": [["Zr", "8h", 0.1543, 0.6543, 0], ["Ga", "4a", 0, 0, 0.25]]}}, "values": {"volume_Å3_per_atom": 20.32, "density_g_per_cm3": 6.87, "formation_energy_eV_per_atom": -0.531, "band_gap_eV": 0.0, "magnetic_order": "none"}, "measured": ["Measured at an unlisted temperature: a = 6.708 Å and c = 5.437 Å (Havinga et al., Journal of the Less-Common Metals 27, 169, 1972; COD 1524521). The relaxed volume is 0.3% smaller. In the measured cell, the relaxed fractional coordinates put every atom within 0.01 Å of its measured place."], "notes_on_the_results": {"notes": ["Relaxed Zr₂Ga: space group I4/mcm, 6 atoms in the primitive cell, 20.32 Å³ per atom, 6.87 g/cm³", "Neighbours: Zr has 4 Ga at 2.88 Å and 11 Zr (1 at 2.91 and 10 at 3.27 to 3.59 Å). Ga has 2 Ga at 2.71 Å and 8 Zr at 2.88 Å.", "Formation energy: −0.531 eV per atom, from ω-Zr (space group P6/mmm, lower in r²SCAN than its usual form) and α-Ga (space group Cmce).", "Magnetism: no moments. No lower state came from starting with parallel spins.", "Band gap (r²SCAN): none, so it is a metal. The density of states at the Fermi level, averaged over about 0.1 eV, is 0.90 per eV per atom."]}, "run_times": {"this_calculation": ["ABINIT, r²SCAN single point, 4 runs (6 atoms): from 65 s (192 k-points, light settings) to 2.9 min (192 k-points, spin-polarised, light settings) on 16 vCPUs, summing to 7.1 min.", "The learned potential PET-OMat, finite-difference Hessian to precondition DFT's relaxation (6 atoms): 11 s on 4 vCPUs (AMD EPYC).", "ABINIT, r²SCAN relaxation (6 atoms, 192 k-points, 4 steps): 5.4 min on 16 vCPUs (AMD EPYC).", "ABINIT, r²SCAN single point with band energies (6 atoms, 360 k-points, bands at 94 k-points): 2.9 min on 16 vCPUs (AMD EPYC).", "Together these used 4.1 vCPU-hours."]}}